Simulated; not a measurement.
{"material": "amorphous Co₆₅Nb₂₀Fe₁₅", "nominal_atomic_percent": {"Co": 65.0, "Fe": 15.0, "Nb": 20.0}, "how_its_cells_were_made": "The learned potential PET-OMat-S 1.0 cooled 4 melts of about 100 atoms (starting temperature 1800 to 1900 K) at 14 to 45 K/ps, with its pressure corrected to DFT's, to 45% of their starting temperature, and then to 300 K in a few ps. VASP, in r²SCAN at one k-point, with collinear spin from a ferromagnetic start, then relaxed each glass's atoms and volume at 0 K. So fast a quench leaves more disorder than a real glass has, and the composition may really crystallise or unmix.", "cell": "Number 3 of 4. One cell's values scatter about the glass's.", "atoms_in_the_cell": {"Co": 64, "Fe": 15, "Nb": 20}, "structure": {"method": "A learned potential's quench, relaxed in r²SCAN by VASP.", "cubic_cell_side_angstrom": 10.716, "positions_angstrom": {"Co": [[7.7, 9.77, 9.56], [8.36, 7.54, 0.15], [3.0, 9.94, 4.87], [5.15, 8.89, 4.98], [9.56, 9.71, 3.1], [7.56, 3.93, 6.92], [4.48, 6.71, 5.84], [6.14, 6.97, 4.05], [4.79, 0.58, 4.19], [1.15, 3.87, 6.86], [4.02, 4.48, 6.86], [2.14, 7.45, 5.03], [6.31, 2.63, 1.29], [1.39, 2.26, 8.58], [8.34, 1.57, 6.14], [8.35, 3.15, 1.98], [4.57, 0.14, 6.56], [10.61, 2.84, 2.03], [1.83, 1.67, 1.81], [0.91, 10.29, 1.4], [1.35, 3.41, 0.18], [1.22, 8.85, 3.33], [0.2, 1.32, 10.48], [3.13, 2.1, 3.71], [7.96, 5.21, 0.84], [0.53, 4.84, 9.11], [10.33, 8.1, 1.64], [7.52, 8.86, 3.78], [4.54, 1.16, 1.84], [7.41, 3.62, 9.79], [0.82, 9.65, 5.87], [5.54, 9.6, 2.64], [3.0, 10.32, 2.51], [2.62, 5.56, 1.04], [3.62, 3.25, 1.33], [5.16, 2.24, 10.09], [7.95, 9.9, 7.31], [9.69, 4.7, 3.38], [9.74, 9.81, 0.08], [9.64, 3.67, 5.69], [0.87, 3.02, 4.46], [3.31, 8.56, 6.72], [1.28, 8.5, 7.86], [2.06, 6.73, 9.69], [6.01, 0.14, 0.38], [7.62, 3.29, 4.44], [9.84, 8.41, 7.0], [6.55, 6.02, 7.0], [8.1, 5.63, 4.98], [1.35, 9.59, 9.97], [5.88, 8.45, 9.99], [9.6, 0.83, 1.87], [5.67, 4.04, 8.36], [5.77, 4.82, 5.04], [8.87, 5.47, 9.35], [4.05, 2.08, 8.02], [9.69, 3.55, 10.66], [4.82, 10.59, 9.04], [4.48, 5.46, 2.63], [9.26, 10.25, 5.31], [3.37, 8.7, 9.2], [5.22, 3.11, 3.36], [4.18, 6.97, 0.16], [1.91, 8.01, 1.01]], "Fe": [[6.57, 6.19, 9.55], [4.13, 9.36, 0.7], [7.72, 7.9, 5.9], [7.81, 9.57, 1.39], [0.19, 1.5, 6.3], [8.0, 7.65, 8.38], [0.62, 5.36, 4.99], [1.23, 6.48, 2.93], [6.75, 10.53, 5.49], [4.4, 6.46, 8.47], [6.87, 4.92, 2.87], [9.46, 1.94, 4.02], [2.7, 2.23, 6.05], [1.71, 4.13, 2.59], [8.57, 6.87, 2.66]], "Nb": [[10.12, 7.64, 4.65], [5.68, 8.74, 7.51], [3.08, 4.1, 9.27], [2.02, 6.2, 7.22], [0.94, 0.57, 3.93], [9.64, 5.84, 7.03], [3.62, 7.76, 3.01], [3.15, 4.64, 4.63], [2.93, 1.03, 10.42], [10.43, 7.61, 9.45], [6.23, 7.31, 1.55], [6.81, 1.4, 8.24], [2.33, 0.1, 7.65], [9.58, 2.93, 8.26], [10.07, 10.71, 8.3], [7.14, 0.98, 3.09], [8.24, 1.34, 10.63], [5.59, 2.4, 5.82], [10.59, 5.65, 0.87], [5.3, 4.71, 0.35]]}}, "density": {"method": "The volume that VASP's r²SCAN gave after the learned potential's quench.", "known_error": "Against 31 measured amorphous metals it was 3% high on average, and its root-mean-square error in a change was 9%.", "g_per_cm3": 8.73}}